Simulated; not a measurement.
{"formula": "Ba2CrHfO6", "space_group": "I4/mmm", "property": "magnetocrystalline anisotropy and orbital moments", "method": {"name": "r²SCAN with spin–orbit coupling, in the projected form, by second variation", "program": "dft", "known_error": "Our tests hardly cover such a crystal, and so don't give its error. r²SCAN has no unique form for spins that can tilt. On 60 random magnets with small cells, in the DFT code but with older PAW data and coarser k-meshes, the spin–orbit part in its multicollinear form, which we trust less, differed from the projected form's by a median of 21%, and had the other sign for 6. In the projected form, second variation came within 10% of self-consistent runs for 56 of the 58 of those that had both."}, "notes": ["Spin–orbit coupling is added to the collinear state by second variation. In r²SCAN the spin moments within atomic spheres are Cr ±1.66 μB. This calculation leaves out the U, so its moments and gap differ from the ground state's. Without spin–orbit coupling, and on a rough k-mesh, the gap is about 0.1 eV.", "With so heavy an element, second variation can be a third off a self-consistent result.", "The remaining notes are on the crystal's structure and ground state.", "r²SCAN+U can choose the wrong magnetic order, or give one to a crystal that really has none.", "With a U, an order of the d orbitals can distort a crystal far more than it really does."], "caution": "Some of these results are doubtful; see the notes after them.", "structure": {"cell": {"a": 5.681, "c": 8.184}, "sites": [["Ba", "4d", 0, 0.5, 0.25], ["Cr", "2a", 0, 0, 0], ["Hf", "2b", 0, 0, 0.5], ["O", "4e", 0, 0, 0.2463], ["O", "8h", 0.239, 0.239, 0]], "relaxed_in": "r²SCAN+U (U = 1 eV on Cr)", "starting_structure": "a calculated one from the Alexandria database"}, "values": {"anisotropy_constant_MJ_per_m3": -0.31, "anisotropy_energy_meV_per_magnetic_atom": -0.26, "easy_plane_at_right_angles_to": "c", "direction_is_clear_of_the_known_error": null, "orbital_moments_μB": {"spins along c": {"Cr": -0.004}, "spins along a": {"Cr": -0.044}}}, "ground_state": {"method": "r²SCAN+U", "program": "dft", "energy_above_hull_meV_per_atom": 56, "magnetic_order": "antiferromagnetic"}, "notes_on_the_results": {"notes": ["In the calculated order, spins are parallel out to 5.68 Å, and opposed in all of the Cr–Cr pairs at 5.73 Å and in none at 8.03 Å. The real crystal's pattern can be another.", "These values may be far off, even in sign, since it is an insulator whose Cr has 2 of one spin's d orbitals, and none of the other's, over 80% full.", "The spins come out lying in the plane at right angles to c. Along c they cost 0.257 meV per magnetic atom more, so K = −0.312 MJ/m³, to within about 0.002 from the k-points and their smearing. In our tests on insulators semilocal functionals have missed by as much as this K, so which direction is easiest is in some doubt.", "In meV per magnetic atom, the energy along a less that along c is made of −0.255 from spin–orbit coupling in second variation and −0.002 from the dipolar fields between the atoms (without a sample's shape). Half the change in each element's spin–orbit energy is Ba +0.083, Cr −0.288, Hf −0.042, O −0.012. That splits what two elements cause together equally between them, and would add up to the first part if second order were exact.", "Orbital moments are means over a site's atoms, projected on orthogonalised (Löwdin) atomic orbitals, in second variation, and positive where parallel to the atom's spin.", "The dipolar part is summed over the spin density of the run without spin–orbit coupling. It leaves out each atom's field on itself, taking an atom to be all the points that lie nearest to it. With touching spheres as the atoms, it would be +0.001 meV per magnetic atom, in place of −0.002.", "In its projected form, r²SCAN sees the spin density only along the direction that is being tested, so a tilt of the spins away from that direction has no exchange field.", "The finest k-mesh has 512 points, with a smearing of 0.05 eV. The directions are compared by their free energies at that smearing. The PAW data and the cutoff, of 594 eV, are the defaults of the DFT code.", "The anisotropy is for 0 K, and includes the dipolar energy. We haven't tested the orbital moments against measurements. The anisotropy belongs to the distorted crystal, and can be quite different in space group Fm-3m, with which the relaxation began.", "The remaining notes are on the crystal's structure and ground state.", "The crystal's relaxation began in space group Fm-3m with 10 atoms in the primitive cell, and didn't keep that symmetry.", "Against the structure on which the magnetic orders were first compared, the lowest one's relaxation strains the crystal by up to 1.3%.", "In our tests on oxides of tetravalent or pentavalent Cr, so narrow a gap in r²SCAN with a U was typically a quarter of HSE06's. So it may be several times too narrow, though the only one that we could set against measurement was too wide."]}, "run_times": {"this_property": ["r²SCAN single point (20 atoms, 64 k-points, spin-polarised): 53 s on 4 vCPUs (Intel Xeon).", "NumPy and SciPy, dipolar sum over the spin density: 25 s on 4 vCPUs (Intel Xeon).", "r²SCAN single point with force-theorem magnetic anisotropy, continued from the converged state, 2 runs (20 atoms, 64 k-points, spin-polarised): 2.4 min and 6.0 min (512-point k-mesh for the non-self-consistent bands) on 4 vCPUs (Intel Xeon).", "Together these used 39 vCPU-minutes."]}}